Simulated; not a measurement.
{"formula": "RbAg2AsSe4", "space_group": "I222", "property": "Bader charges", "method": {"name": "r²SCAN+rVV10, with Bader's analysis of the density", "program": "our DFT code", "known_error": "In our tests on over 100 crystals, our DFT code's and VASP's mean charges of an element differed by 0.01 e in the median, and by about 0.3 e at most, in perchlorates, where our DFT code's match a calculation with all the electrons."}, "notes": ["A Bader charge is not an oxidation state: in a salt it's usually smaller, and in an alloy it also counts how the atoms share the space.", "Our own script averages the atoms' charges, and gives any maximum of the density on a bond between two like atoms of a non-metal or metalloid to those atoms.", "The remaining notes are on the crystal's structure and ground state.", "r²SCAN+rVV10 puts Cu's and Ag's filled d levels too high, so such a compound's gap is typically 0.6 to 1.1 eV too narrow, and can close."], "structure": {"cell": {"a": 6.932, "b": 7.406, "c": 8.528}, "sites": [["Rb", "2a", 0, 0, 0], ["Ag", "4j", 0, 0.5, 0.1819], ["As", "2c", 0, 0, 0.5], ["Se", "8k", 0.1918, 0.1882, 0.3448]], "relaxed_in": "r²SCAN+rVV10", "starting_structure": "a calculated one from the Alexandria database"}, "values": {"mean_charges_e": {"Rb": 0.8, "Ag": 0.32, "As": 0.66, "Se": -0.52}, "mean_basin_volumes_Å3": {"Rb": 26.1, "Ag": 23.4, "As": 17.5, "Se": 32.1}}, "ground_state": {"method": "r²SCAN+rVV10", "program": "our DFT code", "energy_above_hull_meV_per_atom": 21, "magnetic_order": "none"}, "run_times": {"this_property": ["Our DFT code, r²SCAN+rVV10 single point with Bader charges (8 atoms, 192 k-points): 38 s on 4 vCPUs (Intel Xeon)."]}}